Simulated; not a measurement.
{"formula": "Fe4ZnGe", "space_group": "C2/m", "property": "Bader charges", "method": {"name": "r²SCAN, with Bader's analysis of the density", "program": "our DFT code", "known_error": "In our tests on over 100 crystals, our DFT code's and VASP's mean charges of an element differed by 0.01 e in the median, and by about 0.3 e at most, in perchlorates, where our DFT code's match a calculation with all the electrons."}, "notes": ["A Bader charge is not an oxidation state: in a salt it's usually smaller, and in an alloy it also counts how the atoms share the space.", "Our own script averages the atoms' charges, and gives any maximum of the density on a bond between two like atoms of a non-metal or metalloid to those atoms.", "Electrons between the atoms, as in an electride, count as an atom's unless the density has a maximum there.", "The remaining notes are on the crystal's structure and ground state.", "r²SCAN puts the magnetic metals Cr, Fe and Co too low in energy beside many of their compounds, so one that has been made can seem unstable, most of all where that element is among its competing phases.", "r²SCAN can give a metal moments that are too large, or that the real one lacks, and can choose the wrong order."], "values": {"mean_charges_e": {"Fe": 0.09, "Zn": 0.02, "Ge": -0.36}, "mean_basin_volumes_Å3": {"Fe": 11.7, "Zn": 11.8, "Ge": 14.9}}, "structure": {"cell": {"a": 8.714, "b": 4.085, "c": 5.09, "beta": 125.5}, "sites": [["Fe", "4i", 0.3319, 0, 0.654], ["Fe", "4i", 0.3348, 0, 0.155], ["Zn", "2a", 0, 0, 0], ["Ge", "2c", 0, 0, 0.5]], "relaxed_in": "r²SCAN", "starting_structure": "a calculated one from the Alexandria database"}, "ground_state": {"method": "r²SCAN", "program": "our DFT code", "energy_above_hull_meV_per_atom": 43, "magnetic_order": "ferromagnetic"}, "notes_on_the_results": {"notes": ["The remaining notes are on the crystal's structure and ground state.", "The crystal's relaxation began in space group P-1 with 6 atoms in the primitive cell, and ended within 0.03 Å of the higher symmetry of space group C2/m."]}, "run_times": {"this_property": ["Our DFT code, r²SCAN single point with Bader charges (6 atoms, 1,200 k-points, spin-polarised): 66 s on 16 vCPUs (AMD EPYC)."]}}